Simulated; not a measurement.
{"formula": "CsCeIn2Br6", "space_group": "R3", "property": "electric field gradients and quadrupole couplings", "method": {"name": "r²SCAN+U (U = 1 eV on Ce)", "program": "dft", "known_error": "In our tests on 74 crystals, none a known magnet or with a U, 83 quadrupole couplings lay typically 10% from the measured ones, but small ones can be far off, and in four salts with nearly degenerate d orbitals Fe's Mössbauer splittings were mostly 1.6 to 3 times too large."}, "notes": ["The gradients are for atoms at rest. Vzz is the tensor's principal value of largest size. A coupling is the size of eQVzz/h, for the isotope's tabulated quadrupole moment Q (Stone, IAEA, INDC(NDS)-0833, 2021). A site's number counts its element's sites in the structure's order.", "Spin–orbit coupling is left out, which can move the gradients at and beside Ce and In. In our tests it moved some heavy elements' by next to nothing, and Bi's in Bi₂Se₃ by over half.", "The gradients are those of the magnetic state, whose order, uneven filling of the orbitals or slight distortion can give a site a gradient or an asymmetry that the structure's symmetry forbids. Where it makes a site's atoms differ, the largest is given. An NQR line leaves out the hyperfine field of that order, which would split it.", "The remaining notes are on the crystal's structure and ground state.", "In our tests on UO₂, CeO₂ and CeF₃, the gap in r²SCAN+U was about 1 to 3 eV too narrow (against the measured gaps in Chen and Kaltsoyannis, J. Phys. Chem. C 126, 11426, 2022; Lukens et al., Chemical Science, 2023; and Itoh et al., Journal of Luminescence, 2009).", "r²SCAN+U can choose the wrong magnetic order, or give one to a crystal that really has none."], "caution": "Some of these results are doubtful; see the notes after them.", "values": {"sites": {"Cs": {"Vzz_1e21_V_per_m2": 3.72, "asymmetry": 0.0, "isotope": "133Cs", "quadrupole_coupling_size_MHz": 0.308, "highest_NQR_line_MHz": 0.066}, "Ce": {"Vzz_1e21_V_per_m2": null}, "In1": {"Vzz_1e21_V_per_m2": -1.61, "asymmetry": 0.0, "isotope": "115In", "quadrupole_coupling_size_MHz": 30.1, "highest_NQR_line_MHz": 5.01}, "In2": {"Vzz_1e21_V_per_m2": 1.19, "asymmetry": 0.0, "isotope": "115In", "quadrupole_coupling_size_MHz": 22.2, "highest_NQR_line_MHz": 3.71}, "Br1": {"Vzz_1e21_V_per_m2": -5.66, "asymmetry": 0.89, "Vzz_axis": "at 87° to its shortest bond (to Ce)", "isotope": "79Br", "quadrupole_coupling_size_MHz": 42.2, "highest_NQR_line_MHz": 23.7}, "Br2": {"Vzz_1e21_V_per_m2": -6.99, "asymmetry": 0.64, "Vzz_axis": "at 90° to its shortest bond (to Ce)", "isotope": "79Br", "quadrupole_coupling_size_MHz": 52.2, "highest_NQR_line_MHz": 27.8}}}, "structure": {"cell": {"a": 8.35, "c": 21.198}, "sites": [["Cs", "3a", 0, 0, 0], ["Ce", "3a", 0, 0, 0.4792], ["In", "3a", 0, 0, 0.2779], ["In", "3a", 0, 0, 0.7931], ["Br", "9b", 0.0319, 0.3124, 0.5504], ["Br", "9b", 0.0463, 0.7576, 0.3878]], "relaxed_in": "r²SCAN+U (U = 1 eV on Ce)", "starting_structure": "a calculated one from the Alexandria database"}, "ground_state": {"method": "r²SCAN+U", "program": "dft", "energy_above_hull_meV_per_atom": 49, "magnetic_order": "ferromagnetic", "kind_of_order_is_decided_in_this_method": false}, "notes_on_the_results": {"notes": ["In 10²¹ V/m², Vzz comes out as −0.71 (asymmetry 0.00) at Ce. That isn't given as a value, since the f shell may be partly filled, and this calculation can't be relied on for which of its orbitals are filled.", "By Löwdin's projections, Br1's p orbital along the axis of Vzz holds 1.86 electrons, and the two across it 1.78 each on average; Br2's p orbital along the axis of Vzz holds 1.86 electrons, and the two across it 1.77 each on average. These counts move charge from anions to cations, so they compare only between sites with like neighbours, and to about 0.03 electron. In our tests an imbalance of under 0.2 electron followed the gradient poorly.", "Where the asymmetry is near 1, Vzz's sign and axis say little.", "The remaining notes are on the crystal's structure and ground state.", "The magnetic order is undecided, since the lowest states are too close to rank with confidence. The spins lie 8.3 Å or more apart and hardly couple, so they would be paramagnetic at all but the lowest temperatures.", "The electrons with a U may settle in several states, and this is the lowest that a search found in this cell."]}, "run_times": {"this_property": ["r²SCAN+U single point with electric field gradients (10 atoms, 128 k-points, spin-polarised): 48 s on 16 vCPUs (Intel Xeon).", "r²SCAN+U single point (10 atoms, 128 k-points, spin-polarised): 69 s on 16 vCPUs (Intel Xeon).", "Together these used 31 vCPU-minutes."]}}